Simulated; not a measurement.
{"formula": "NaCdIn2(PO4)3", "space_group": "C2/c", "property": "band gap", "method": {"name": "HSE06, without phonons or spin–orbit coupling, but for the values that name the coupling", "program": "dft", "known_error": "In our tests on crystals other than halides to which it gave 4 to 6 eV, HSE06 missed 14 measured band gaps by 0.4 eV on average, nearly always too narrow, and 28 edges of absorption by as much, either way."}, "notes": ["HSE06's band edges were sought on its k-mesh, at points where the ground state's bands lie at or near their edges, and where its own levels pointed to a narrower gap. So a place that symmetry doesn't fix is usually taken from those bands, and is only rough.", "Coordinates of k are in the reciprocal axes of the conventional cell."], "values": {"band_gap_eV": 5.11, "gap_type": "indirect, but nearly direct", "valence_top_at": "near k = (0.17, 0, −0.37)", "conduction_bottom_at": "Γ", "least_direct_gap_eV": 5.13, "least_direct_gap_at": "Γ", "band_gap_with_spin_orbit_eV": 5.11}, "structure": {"cell": {"a": 12.568, "b": 12.994, "c": 6.599, "beta": 115.32}, "sites": [["Na", "4a", 0, 0, 0], ["Cd", "4e", 0, 0.2378, 0.25], ["In", "8f", 0.2199, 0.3499, 0.131], ["P", "4e", 0, 0.7873, 0.25], ["P", "8f", 0.2443, 0.3901, 0.6364], ["O", "8f", 0.0471, 0.282, 0.9606], ["O", "8f", 0.0932, 0.1401, 0.7351], ["O", "8f", 0.1257, 0.1009, 0.3151], ["O", "8f", 0.1732, 0.3373, 0.4064], ["O", "8f", 0.1914, 0.4943, 0.6458], ["O", "8f", 0.2298, 0.3192, 0.8151]], "relaxed_in": "r²SCAN", "starting_structure": "a measured one from the Crystallography Open Database"}, "ground_state": {"method": "r²SCAN", "program": "dft", "energy_above_hull_meV_per_atom": 0, "band_gap_eV": 3.97, "magnetic_order": "none"}, "notes_on_the_results": {"notes": ["Spin–orbit coupling doesn't change the gap in r²SCAN on this structure, and so is taken not to change HSE06's."]}, "run_times": {"this_property": ["HSE06 single point with band energies (38 atoms, 12 k-points, bands at 4 k-points): 33 s on 16 vCPUs (AMD EPYC).", "r²SCAN+SOC single point with band energies (38 atoms, 24 k-points, with a search for the band edges over many further k-points): 38 s on 16 vCPUs (AMD EPYC).", "Together these used 19 vCPU-minutes.", "Of these, the runs added for a study of the band edges with spin–orbit coupling (methods run: r²SCAN+SOC) used 10 vCPU-minutes.", "A calculation may also rest on runs that weren't added for it."]}}